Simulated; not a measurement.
{"formula": "C6H8Cl2CuN2", "space_group": "C2/m", "property": "Bader charges", "method": {"name": "r²SCAN+rVV10, with Bader's analysis of the density", "program": "our DFT code", "known_error": "In our tests on over 100 crystals, our DFT code's and VASP's mean charges of an element differed by 0.01 e in the median, and by about 0.3 e at most, in perchlorates, where our DFT code's match a calculation with all the electrons."}, "notes": ["Sites are numbered by element in the order of the structure's list, and are given only where an element's atoms differ by 0.05 e or more.", "A Bader charge is not an oxidation state: in a salt it's usually smaller, and in an alloy it also counts how the atoms share the space.", "Our own script averages the atoms' charges, and gives any maximum of the density on a bond between two like atoms of a non-metal or metalloid to those atoms.", "The remaining notes are on the crystal's structure and ground state.", "r²SCAN binds monovalent Cu in halides too weakly against divalent Cu and the metal, by 0.3 to 0.5 eV for each Cu atom in our tests against measurement. So it makes the real CuCl, CuBr and CuI unstable, and halides with less Cu too stable.", "Without a U, the gap in r²SCAN+rVV10 of a compound with moments on an open d shell can be several times too narrow.", "r²SCAN+rVV10 can choose the wrong magnetic order, or give one to a crystal that really has none."], "values": {"mean_charges_e": {"N": -1.29, "H": 0.08, "Cu": 1.03, "C": 0.36, "Cl": -0.63}, "charges_of_unlike_sites_e": {"H1": 0.04, "H2": 0.04, "H3": 0.15, "H4": 0.1, "C1": 0.55, "C2": -0.01, "C3": 0.54}, "mean_basin_volumes_Å3": {"N": 12.0, "H": 5.6, "Cu": 10.8, "C": 9.0, "Cl": 29.8}}, "structure": {"cell": {"a": 12.538, "b": 6.845, "c": 9.427, "beta": 105.69}, "sites": [["N", "8j", 0.0409, 0.2014, 0.3242], ["H", "8j", 0.0647, 0.3584, 0.919], ["H", "8j", 0.1199, 0.1441, 1.0138], ["H", "8j", 0.1662, 0.1813, 0.5196], ["H", "8j", 0.1804, 0.2439, 0.8814], ["Cu", "4i", 0.4574, 0, 0.6646], ["C", "8j", 0.027, 0.1031, 0.7875], ["C", "8j", 0.1019, 0.2178, 0.9077], ["C", "8j", 0.1108, 0.1007, 0.4312], ["Cl", "4i", 0.3134, 0, 0.7646], ["Cl", "4i", 0.3688, 0, 0.3742]], "relaxed_in": "r²SCAN+rVV10", "starting_structure": "a measured one from the Crystallography Open Database"}, "ground_state": {"method": "r²SCAN+rVV10", "program": "our DFT code", "energy_above_hull_meV_per_atom": 241, "magnetic_order": "antiferromagnetic"}, "run_times": {"this_property": ["Our DFT code, r²SCAN+rVV10 single point with Bader charges (76 atoms, 64 k-points, spin-polarised): 3.8 min on 16 vCPUs (AMD EPYC)."]}}